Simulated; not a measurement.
{"formula": "Mo11Cr5", "space_group": "Pm", "property": "Bader charges", "method": {"name": "r²SCAN, with Bader's analysis of the density", "program": "our DFT code", "known_error": "In our tests on over 100 crystals, our DFT code's and VASP's mean charges of an element differed by 0.01 e in the median, and by about 0.3 e at most, in perchlorates, where our DFT code's match a calculation with all the electrons."}, "notes": ["Sites are numbered by element in the order of the structure's list, and are given only where an element's atoms differ by 0.05 e or more.", "A Bader charge is not an oxidation state: in a salt it's usually smaller, and in an alloy it also counts how the atoms share the space.", "Our own script averages the atoms' charges, and gives any maximum of the density on a bond between two like atoms of a non-metal or metalloid to those atoms.", "Electrons between the atoms, as in an electride, count as an atom's unless the density has a maximum there.", "The remaining notes are on the crystal's structure and ground state.", "r²SCAN puts the magnetic metals Cr, Fe and Co too low in energy beside many of their compounds, so one that has been made can seem unstable, most of all where that element is among its competing phases.", "A non-collinear magnetic order, of which none was calculated, may be lower.", "r²SCAN can give a metal moments that are too large, or that the real one lacks, and can choose the wrong order."], "structure": {"cell": {"a": 6.179, "b": 6.19, "c": 6.186, "beta": 90.02}, "sites": [["Mo", "1a", 0, 0, 0], ["Mo", "1a", 0, 0, 0.5012], ["Mo", "1a", 0.4986, 0, 1.0001], ["Mo", "1b", 0.4979, 0.5, 0.5011], ["Mo", "1b", 0.4965, 0.5, 1], ["Mo", "2c", 0.2474, 0.2508, 0.2514], ["Mo", "2c", 0.749, 0.2507, 0.2513], ["Mo", "2c", 0.7495, 0.2507, 0.7504], ["Cr", "1a", 0.4977, 0, 0.5022], ["Cr", "1b", 0.9982, 0.5, 1.0003], ["Cr", "1b", 0.9998, 0.5, 0.5038], ["Cr", "2c", 0.2472, 0.2519, 0.7501]], "relaxed_in": "r²SCAN", "starting_structure": "a calculated one from the Alexandria database"}, "values": {"mean_charges_e": {"Mo": -0.12, "Cr": 0.25}, "charges_of_unlike_sites_e": {"Mo1": -0.1, "Mo2": -0.15, "Mo3": -0.09, "Mo4": -0.15, "Mo5": -0.1, "Mo6": -0.14, "Mo7": -0.07, "Mo8": -0.14, "Cr1": 0.3, "Cr2": 0.25, "Cr3": 0.24, "Cr4": 0.24}, "mean_basin_volumes_Å3": {"Mo": 15.9, "Cr": 12.3}}, "ground_state": {"method": "r²SCAN", "program": "our DFT code", "energy_above_hull_meV_per_atom": 119, "magnetic_order": "ferrimagnetic"}, "run_times": {"this_property": ["Our DFT code, r²SCAN single point with Bader charges (16 atoms, 360 k-points, spin-polarised): 4.7 min on 16 vCPUs (Intel Xeon)."]}}